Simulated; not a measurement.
{"formula": "Ba2Sr(PO4)2", "space_group": "R-3m", "property": "Seebeck coefficient against doping and temperature", "of": {"carriers": "holes"}, "method": {"name": "Boltzmann equation at a constant relaxation time, on r²SCAN's bands with spin–orbit coupling", "program": "The DFT code and BoltzTraP2 26.3.1", "known_error": "In our only tests with gaps over 1 eV in r²SCAN, on three oxides and TiCoSb, whose gaps reach 2.2 eV, it fell short of all 14 measured coefficients, typically by a third."}, "notes": ["BoltzTraP2 interpolated the bands from 84 k-points that symmetry leaves distinct, and misses further points near the edges by about 1 meV.", "Each mass is that of one parabolic band with as many holes and the same conductivity or Seebeck coefficient.", "The values without an axis are for grains of all orientations side by side.", "While one sign of carrier conducts, the coefficient depends on how the relaxation time changes with energy, and not on its length. The second set of values has scattering in proportion to the density of states, which in doped crystals missed measurements by more, nearly always falling short, and sometimes had the wrong sign.", "Doping only moves the Fermi level in the static crystal's bands, which is crude at 10²¹ per cm³. Phonon drag and polarons are left out, and whether the crystal can be so doped or so heated isn't calculated.", "The remaining notes are on the crystal's structure and ground state.", "The gap in r²SCAN is typically 20 to 30% too narrow, by our tests."], "caution": "Some of these results are doubtful; see the notes after them.", "values": {"net_doping_per_cm3": [1e+18, 1e+19, 1e+20, 1e+21], "seebeck_coefficient_microvolt_per_K": {"300 K": [683, 486, 293, 126], "600 K": [776, 578, 381, 190], "900 K": [820, 622, 424, 227]}, "seebeck_coefficient_with_scattering_by_density_of_states_microvolt_per_K": {"300 K": [593, 396, 209, 68], "600 K": [704, 506, 310, 127], "900 K": [765, 567, 369, 177]}, "seebeck_coefficient_by_axis_microvolt_per_K": {"a": {"300 K": [688, 490, 298, 130], "600 K": [781, 583, 386, 194], "900 K": [827, 629, 431, 235]}, "c": {"300 K": [680, 482, 289, 123], "600 K": [773, 574, 377, 186], "900 K": [814, 616, 417, 221]}}, "conductivity_over_relaxation_time_1e18_per_ohm_m_s": {"300 K": [0.0091, 0.09, 0.89, 8.0], "600 K": [0.0068, 0.068, 0.67, 6.1], "900 K": [0.0047, 0.046, 0.46, 4.3]}, "conductivity_over_relaxation_time_by_axis_1e18_per_ohm_m_s": {"a": {"300 K": [0.0058, 0.058, 0.57, 5.3], "600 K": [0.0045, 0.045, 0.44, 4.1], "900 K": [0.0032, 0.032, 0.31, 2.9]}, "c": {"300 K": [0.016, 0.16, 1.5, 14], "600 K": [0.011, 0.11, 1.1, 10], "900 K": [0.0076, 0.076, 0.76, 6.9]}}, "fermi_level_below_the_valence_band_top_eV": {"300 K": [-0.13, -0.07, -0.01, 0.07], "600 K": [-0.34, -0.22, -0.1, 0.03], "900 K": [-0.58, -0.4, -0.22, -0.03]}, "conductivity_mass_in_electron_masses": {"300 K": [3.1, 3.1, 3.2, 3.5], "600 K": [4.2, 4.2, 4.2, 4.6], "900 K": [6.1, 6.1, 6.1, 6.6]}, "seebeck_mass_in_electron_masses": {"300 K": [4.4, 4.4, 4.5, 4.8], "600 K": [4.5, 4.5, 4.5, 4.4], "900 K": [4.2, 4.2, 4.2, 4.0]}, "highest_power_factor_over_relaxation_time_1e10_W_per_m_K2_s": {"300 K": 13, "600 K": 22, "900 K": 22}, "doping_at_that_power_factor_per_cm3": {"300 K": 8e+20, "600 K": 1e+21, "900 K": 1e+21}, "seebeck_coefficient_at_that_power_factor_microvolt_per_K": {"300 K": 141, "600 K": 190, "900 K": 227}, "gap_of_these_bands_eV": 6.11}, "structure": {"cell": {"a": 5.547, "c": 20.773}, "sites": [["Ba", "6c", 0, 0, 0.2072], ["Sr", "3a", 0, 0, 0], ["P", "6c", 0, 0, 0.4035], ["O", "6c", 0, 0, 0.33], ["O", "18h", 0.1521, 0.8479, 0.5712]], "relaxed_in": "r²SCAN", "starting_structure": "a calculated one from the Materials Project"}, "ground_state": {"method": "r²SCAN", "program": "dft", "energy_above_hull_meV_per_atom": 9, "magnetic_order": "none"}, "notes_on_the_results": {"notes": ["The bands have a gap of 6.11 eV, against a gap of 6.12 eV without spin–orbit coupling.", "Within 0.3 eV of their top, the valence bands have maxima at the zone-boundary point k = (0, 0, 1.5) (one valley) and at the zone-boundary point k = (0, 0, 1.5) (one valley, 0.03 eV lower). Here k is in the reciprocal axes of the conventional cell. Valleys with a barrier of under 15 meV between them count as one.", "The highest power factor is sought among the dopings of 10¹⁷ to 10²¹ per cm³ that give the coefficient the carriers' own sign, and leave the Fermi level within 0.5 eV of the gap. At 600 and 900 K it is still rising at one of those limits."]}, "run_times": {"this_property": ["r²SCAN+SOC single point with band energies, 2 runs (13 atoms, 4×4×4 k-mesh): 14 s (bands at 32 k-points) and 18 s (bands at 72 k-points) on 16 vCPUs (AMD EPYC).", "BoltzTraP2, band interpolation and Boltzmann transport (13 atoms, 13 bands, 84 irreducible k-points): 5 s on 4 vCPUs (AMD EPYC).", "BoltzTraP2, band interpolation and search for valleys (13 atoms, 13 bands, 84 irreducible k-points): 3 s on 4 vCPUs (AMD EPYC).", "Together these used 9.1 vCPU-minutes."]}}